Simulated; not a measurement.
{"formula": "LaOF", "space_group": "P4/nmm", "property": "point defect", "of": {"defect": "O vacancy"}, "method": {"name": "DD-RSH-CAM supercell at one k-point, with the atoms held where r²SCAN left them after a search in PBEsol, and corrected for its size", "program": "VASP 6.6.1, with our DFT code for the band gap and the permittivities, and pydefect 0.10.1 for the correction", "known_error": "Seven anion vacancies' levels were 0.2 eV from measured ones on average."}, "notes": ["Charges from +2 to −4 were calculated, in a supercell of 48 atoms whose images lie 10.0 Å apart. There, at one mean-value k-point, away from Γ, VASP relaxed 17 defect structures with PBEsol, and then, with r²SCAN, the best at each charge that the defect held. A relaxation stops, often at its first step in the second functional, once it is predicted to gain under 4 meV more in the first or 8 meV in the second, and that gain is counted. One that runs out of steps may have up to 50 meV left. The size correction (after Kumagai and Oba) uses a static permittivity of 11.1 to 15.7 by axis.", "Each charge's spin was chosen in PBEsol, at a k-point that splits degenerate levels, so a higher one may be the true one.", "In our tests on nine oxides of Zn, Cd or main-group metals, DD-RSH-CAM's gap was always wider than the measured one, by 0.7 eV on average. So this gap may be too wide, and levels may lie nearer one edge or both than is given.", "The remaining notes are on the crystal's structure and ground state.", "The gap in r²SCAN is typically 20 to 30% too narrow, by our tests."], "values": {"host_band_gap_eV": 8.06, "stable_charges": null, "transition_levels": [{"charges": "+2/+1", "above_valence_band_eV": 4.75, "below_conduction_band_eV": 3.31}, {"charges": "+1/0", "above_valence_band_eV": 5.8, "below_conduction_band_eV": 2.26}, {"charges": "0/-1", "above_valence_band_eV": 6.83, "below_conduction_band_eV": 1.23}, {"charges": "-1/-2", "above_valence_band_eV": null, "below_conduction_band_eV": null}]}, "structure": {"origin_choice": 2, "cell": {"a": 4.076, "c": 5.827}, "sites": [["La", "2c", 0.25, 0.25, 0.2156], ["O", "2a", 0.75, 0.25, 0], ["F", "2b", 0.75, 0.25, 0.5]], "relaxed_in": "r²SCAN", "starting_structure": "a calculated one from the Materials Project"}, "ground_state": {"method": "r²SCAN", "program": "our DFT code", "energy_above_hull_meV_per_atom": 0, "magnetic_order": "none"}, "notes_on_the_results": {"notes": ["VASP then ran DD-RSH-CAM on seven of the defect's structures and on the perfect cell, with the atoms held. Those are the states that were stable in r²SCAN or might become so, and the hybrid hasn't tested any other charge. The valence-band top is the perfect cell's highest level, moved by r²SCAN's step from its k-point to the true top, and the gap of 8.1 eV is DD-RSH-CAM's by our DFT code. DD-RSH-CAM's share of exact exchange falls from 100% at short range to 30% at long range, which is the inverse of the crystal's electronic permittivity, and is half way between at 0.3 Å.", "The study in r²SCAN has these doubts. The energy at a charge of −4 turns on whether one of its orbitals shifts with a band edge from r²SCAN to HSE06, so neither that nor its levels are settled. At a charge of −2 the electron settles on La, whose empty 4f levels r²SCAN puts too low, so that charge's energy and levels aren't settled. A charge more negative than −2 would be unusual for this defect, and isn't counted. With the Fermi level at the valence-band top, F on O's site and a distant vacancy of F together cost 0.6 eV less, so there this vacancy may turn into such a pair. Whether a charge more negative than −1 is stable isn't known, since that turns on an energy that this method can't give. The hybrid ran only on its structures, so a level beside a charge of −2 and −3 isn't settled here either.", "As the Fermi level rises through the gap, the defect's charge seems to go from +2 to +1, then 0, then −1, then −2, then −3, then −4. (+2/+1) lies 4.75 eV above the valence-band top and 3.31 eV below the conduction-band bottom. (+1/0) lies 5.80 eV above the valence-band top and 2.26 eV below the conduction-band bottom. (0/−1) lies 6.83 eV above the valence-band top and 1.23 eV below the conduction-band bottom. (−1/−2) isn't settled, and came out 6.89 eV above the valence-band top and 1.17 eV below the conduction-band bottom. (−2/−3) isn't settled, and came out 7.17 eV above the valence-band top and 0.89 eV below the conduction-band bottom. (−3/−4) isn't settled, and came out 7.61 eV above the valence-band top and 0.45 eV below the conduction-band bottom.", "Counting from the valence-band top, the study from r²SCAN's energies, in HSE06's gap of 6.4 eV, has (+2/+1) at 3.56 eV; (+1/0) at 4.71 eV; (0/−1) at 5.47 eV; (−1/−2) at 5.52 eV; (−2/−3) at 5.86 eV; (−3/−4) at 6.14 eV. That puts (+2/+1) 2.80 eV, (+1/0) 1.65 eV, (0/−1) 0.89 eV, (−1/−2) 0.84 eV, (−2/−3) 0.51 eV and (−3/−4) 0.23 eV below HSE06's conduction-band bottom. Not all of that study's levels are settled.", "At a charge of +2, its 4 nearest La (at first 2.39 Å away) move about 0.2 Å outwards, its 4 nearest O (at first 2.88 Å away) move about 0.2 Å inwards, and its 2 nearest F (at first 2.91 Å away) move about 0.25 Å inwards. At a charge of +1, with one unpaired electron and 84% of the atoms' spin on four La, its 4 nearest La (at first 2.39 Å away) move about 0.1 Å outwards, its 4 nearest O (at first 2.88 Å away) move about 0.1 Å inwards, and its 2 nearest F (at first 2.91 Å away) move about 0.05 Å inwards. At a charge of 0, its 4 nearest La (at first 2.39 Å away) move by under 0.05 Å on average, its 4 nearest O (at first 2.88 Å away) move about 0.05 Å inwards, and its 2 nearest F (at first 2.91 Å away) move by under 0.05 Å on average. At a charge of −1, with one unpaired electron and 55% of the atoms' spin on three La, its 4 nearest La (at first 2.39 Å away) move by under 0.05 Å on average, its 4 nearest O (at first 2.88 Å away) move by under 0.05 Å on average, and its 2 nearest F (at first 2.91 Å away) move about 0.05 Å outwards. At a charge of −2, with two unpaired electrons and 34% of the atoms' spin on one La, its 4 nearest La (at first 2.39 Å away) move about 0.05 Å inwards, its 4 nearest O (at first 2.88 Å away) move about 0.05 Å outwards, and its 2 nearest F (at first 2.91 Å away) move about 0.1 Å outwards.", "Much of the conduction-band bottom lies on La, whose 4f levels r²SCAN misplaces, so the defect's levels are less sure than usual. At a charge of −3 or −4 the defect has more electrons than its kind usually holds. The extra electrons may be trapped on the host's atoms beside it, and no run shows whether they would be lower if trapped far away."]}, "run_times": {"this_property": ["Our DFT code, r²SCAN DFPT permittivity and Born charges with their ground state (6 atoms, 96 k-points, further k-points of its own for the field's response): 10 s on 4 vCPUs (Intel Xeon).", "Our DFT code, RPA@r²SCAN dielectric matrix at one q-point with its ground state (6 atoms, 4 k-points, 869 empty bands, 150 eV screening cutoff): 10 s on 4 vCPUs (AMD EPYC).", "Our DFT code, DD-RSH-CAM single point (6 atoms, 64 k-points): 12 s on 16 vCPUs (AMD EPYC).", "Our DFT code, DD-RSH-CAM's screened stand-in single point with band energies (6 atoms, 64 k-points, bands at 4 k-points): 28 s on 16 vCPUs (AMD EPYC).", "Our DFT code, r²SCAN single point (6 atoms, 96 k-points): 8 s on 4 vCPUs (Intel Xeon).", "Our DFT code, HSE06 single point with band energies (6 atoms, 64 k-points, bands at 4 k-points): 23 s on 16 vCPUs (AMD EPYC).", "Our DFT code, r²SCAN single point with band energies (6 atoms, 245 k-points, bands at 4 k-points): 9 s on 4 vCPUs (Intel Xeon).", "Our DFT code, r²SCAN DFPT Γ-point phonons, permittivity and Born charges with their ground state (6 atoms, 96 k-points, further k-points of its own for the field's response): 34 s on 4 vCPUs (Intel Xeon).", "pydefect, finite-size charge corrections, 27 runs: 2 to 3 s each on 4 vCPUs, summing to 73 s.", "Its runs, timed or not, include those on the perfect crystal, and the semilocal search for the defect's structures."]}}